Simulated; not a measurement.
{"formula": "CdIn2Se4", "space_group": "I-42m", "property": "spin–orbit splittings at the band edges", "method": {"name": "r²SCAN with spin–orbit coupling", "program": "dft", "known_error": "In our tests on 11 semiconductors with no atom heavier than tellurium, r²SCAN's split-off energies were typically 5% under the measured ones (in Carrier and Wei, arXiv:cond-mat/0403409), while its gaps are usually too narrow, and its spin splittings have had only one test against measurement (Sakano et al., arXiv:1205.3005)."}, "notes": ["The bands, and so the gap, were made self-consistent with spin–orbit coupling, with no atom moved.", "The remaining notes are on the crystal's structure and ground state.", "The gap in r²SCAN+rVV10 is typically 20 to 30% too narrow, by our tests."], "structure": {"cell": {"a": 5.789, "c": 11.852}, "sites": [["Cd", "2a", 0, 0, 0], ["In", "4d", 0, 0.5, 0.25], ["Se", "8i", 0.2226, 0.2226, 0.3845]], "relaxed_in": "r²SCAN+rVV10", "starting_structure": "a calculated one from the Materials Project"}, "values": {"r²SCAN_gap_without_the_coupling_eV": 1.24, "r²SCAN_gap_with_the_coupling_eV": 1.13, "valence_top_at": "Γ", "conduction_bottom_at": "Γ", "valence_split_off_energy_eV": 0.36, "valence_spin_splitting_meV": 0, "valence_spin_splitting_coefficient_α_eV_Å": "under 0.05", "conduction_spin_splitting_meV": 0, "conduction_spin_splitting_coefficient_α_eV_Å": 0.06}, "measured": ["Measured on CdIn2Se4 (P-42m): band gap 1.55 eV (photocurrent spectral response in a photoelectrochemical cell).", "Measured on CdIn2Se4 (phase not stated): band gap 1.55 eV (298 K).", "Measured on CdIn2Se4 (phase not stated): band gap 1.51 eV (indirect)."], "ground_state": {"method": "r²SCAN+rVV10", "program": "dft", "energy_above_hull_meV_per_atom": 0, "magnetic_order": "none"}, "notes_on_the_results": {"notes": ["Without the coupling, the valence edge at Γ has three levels within 230 meV. With it, the second pair of levels there lies 114 meV lower than the first, and the third 469 meV lower. That fits one threefold level which the crystal field has split, with a split-off energy of 356 meV, though the levels' orbitals weren't examined.", "Without the coupling, the conduction edge isn't a threefold level that lies clear of the other bands, so it gets no split-off energy.", "Spins at the valence edge: the band's two branches lie within 1 meV of each other. Near Γ they have no splitting that is linear in k, or one with a coefficient under 0.05 eV Å. The fit gives about 0.038, which is too small to be resolved here.", "Spins at the conduction edge: the band's two branches lie within 1 meV of each other. Near Γ they part by 2αk, with a linear coefficient α of 0.06 eV Å across [0 0 1] and next to nothing along it. The spins turn the opposite way to k as k goes round the point, in Dresselhaus's pattern. Their component along any one axis makes up at most 50% of their squared length, with each direction of k weighted by its splitting squared. Rashba's pattern makes up 0% of the spins' squared length, with the same weights."]}, "run_times": {"this_property": ["r²SCAN single point, 2 runs (7 atoms): 8 s (75 k-points) and 11 s (200 k-points) on 4 vCPUs (AMD EPYC).", "r²SCAN single point with band energies, 2 runs (7 atoms, 75 k-points): 7 s (bands at 3 k-points) and 13 s (bands at 49 k-points) on 4 vCPUs (AMD EPYC).", "r²SCAN+SOC single point with band energies (7 atoms, 75 k-points, with a search for the band edges over many further k-points): 25 s on 16 vCPUs (AMD EPYC).", "Together these used 9.3 vCPU-minutes."]}}